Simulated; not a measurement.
{"formula": "Si3N4", "space_group": "P31c", "property": "point defect", "of": {"defect": "N vacancy", "site": ["N", "2a", 0, 0, 0.2927]}, "method": {"name": "r²SCAN supercell at one k-point, searched from several starting structures in PBEsol, corrected for its size, and set against HSE06's band edges, with the energies of the states that are stable or nearly so from a larger supercell of 168 atoms", "program": "VASP 6.6.1, with our DFT code for the band edges and the permittivity, and pydefect 0.10.1 for the correction", "known_error": "Seven anion vacancies' levels were 0.6 eV from measured ones on average; formation energies were 0.5 eV off for Schottky and Frenkel pairs, nearly all in halides, and a like calculation of neutral oxygen vacancies was 0.8 eV off; those tests had no larger supercell."}, "notes": ["The remaining notes are on the crystal's structure and ground state.", "The gap in r²SCAN is typically 20 to 30% too narrow, by our tests."], "caution": "Some of these results are doubtful; see the notes after them.", "values": {"host_band_gap_eV": 6.13, "stable_charges": [1, 0, -1, -2, -3], "transition_levels": [{"charges": "+1/0", "above_valence_band_eV": 2.65, "below_conduction_band_eV": 3.49}, {"charges": "0/-1", "above_valence_band_eV": 3.26, "below_conduction_band_eV": 2.87}, {"charges": "-1/-2", "above_valence_band_eV": 5.08, "below_conduction_band_eV": 1.05}, {"charges": "-2/-3", "above_valence_band_eV": 5.43, "below_conduction_band_eV": 0.71}], "formation_energy_with_fermi_level_at_valence_band_top_eV": {"+1": 0.81, "0": 3.46, "-1": 6.72, "-2": 11.81, "-3": 17.23}, "formation_energy_with_fermi_level_in_mid_gap_eV": 3.46, "growth_for_these_energies": {"favours_the_defect": "most", "chemical_potentials_from_elements_at_0_K_eV": {"N": -2.24}, "in_equilibrium_with": ["elemental Si"]}, "opposite_growth": {"chemical_potentials_from_elements_at_0_K_eV": {"N": -1.03}, "in_equilibrium_with": ["N₂ gas at 1000 K and 1 bar"], "adds_to_formation_energy_eV": 1.21}, "unpaired_electrons": {"+1": 0, "0": 1, "-1": 0, "-2": 1, "-3": 0}, "capture_of_a_carrier": {"charge_before": -1, "captures": "hole", "zero_phonon_line_eV": 3.26, "relaxation_energy_eV": 0.92, "mean_phonon_energy_meV": 78, "huang_rhys_factor": 11.7, "classical_barrier_to_nonradiative_capture_eV": 1.5, "emission_peak_if_radiative_eV": 2.35, "emission_width_at_300_K_eV": 0.66}}, "structure": {"cell": {"a": 7.752, "c": 5.62}, "sites": [["Si", "6c", 0.082, 0.5125, 0], ["Si", "6c", 0.0863, 0.8329, 0.2921], ["N", "2a", 0, 0, 0.2927], ["N", "2b", "1/3", "2/3", 0.9444], ["N", "6c", 0.0034, 0.6852, 0.0386], ["N", "6c", 0.0455, 0.3902, 0.2727]], "relaxed_in": "r²SCAN", "starting_structure": "a calculated one from the Materials Project"}, "ground_state": {"method": "r²SCAN", "program": "our DFT code", "energy_above_hull_meV_per_atom": 0, "magnetic_order": "none"}, "notes_on_the_results": {"notes": ["Charges from +3 to −3 were calculated, in a supercell of 84 atoms whose images lie 9.6 Å apart. There, at one mean-value k-point, away from Γ, VASP relaxed 54 defect structures with PBEsol, and then, with r²SCAN, the best at each charge that the defect held. A relaxation stops, often at its first step in the second functional, once it is predicted to gain under 4 meV more in the first or 8 meV in the second, and that gain is counted. One that runs out of steps may have up to 50 meV left. The size correction (after Kumagai and Oba) uses a static permittivity of 7.6 to 7.8 by axis. Each of three sites of N had its own search through the charges. The numbers here are for the site N1, on which the defect costs least in r²SCAN, to within 0.1 eV, in mid-gap. Of the four sites that N has, only three were calculated.", "Aligned by the mean electrostatic potential, HSE06's valence-band top lies 0.70 eV below r²SCAN's, and its conduction-band bottom 0.10 eV above r²SCAN's, whose gap is 5.33 eV with the supercell's settings. Unless it is said below, a deep level stays put while those edges move, so its depth changes by that edge's shift.", "With r²SCAN, VASP also relaxed the states that are stable or nearly so in a larger supercell, of 168 atoms whose images lie 13.4 Å apart, and corrected them likewise. That changed their energies by +0.01 eV at +1, −0.01 eV at 0, −0.03 eV at −1, +0.01 eV at −2 and +0.02 eV at −3. The results include those changes, while the structures, the relaxation that follows a capture and any other state's energy are the first cell's. Counting from the valence-band top, the first cell alone gave (+1/0) at 2.67 eV; (0/−1) at 3.28 eV; (−1/−2) at 5.04 eV; (−2/−3) at 5.42 eV.", "At a charge of +1, its 3 nearest Si (at first 1.73 Å away) move by under 0.05 Å on average. At a charge of 0, with one unpaired electron and 56% of the atoms' spin on two Si, its 3 nearest Si (at first 1.73 Å away) move by up to 0.2 Å inwards. At a charge of −1, its 3 nearest Si (at first 1.73 Å away) move by up to 0.4 Å inwards. At a charge of −2, with one unpaired electron and 48% of the atoms' spin on two Si, its 3 nearest Si (at first 1.73 Å away) move by 0.1 to 0.3 Å inwards. At a charge of −3, its 3 nearest Si (at first 1.73 Å away) move about 0.25 Å inwards.", "At a charge of −1 the defect can capture a hole from the valence-band top, which frees 3.26 eV. The atoms then move, by 1.6 amu^½ Å in mass-weighted distance, and give 0.92 eV to phonons, so the emission peaks at 2.35 eV. Of that relaxation, 0.23 eV is the correction for the cell's size, mostly for the ions' polarisation beyond it. The motion and its forces are only those within the cell. By the forces that set off that motion, the phonons' mean energy is 78 meV, and so the Huang–Rhys factor is 12. That makes the band 0.63 eV wide at half its height in the cold, and 0.66 eV at 300 K. The two states' parabolas cross 1.5 eV up, which is the classical barrier to capture without light. Any error in HSE06's gap passes into these energies. Stiff modes rule the phonons' mean energy, so the Huang–Rhys factor is a lower bound. The hole is taken from its band's edge, though by this method it first traps itself in this crystal, by perhaps 0.29 eV, which would lower the zero-phonon line by as much. In our tests in GaN, this method's emission peaks were 0.15 to 0.9 eV too low.", "The levels on the other sites are only for information, and are from r²SCAN's energies in the first supercell, counted from HSE06's valence-band top. On N3 it costs 0.11 eV more in mid-gap, and has (+1/0) at 2.74 eV; (0/−1) at 3.51 eV; (−1/−2) at 5.13 eV; (−2/−3) at 5.70 eV. On N4 it costs 0.30 eV more in mid-gap, and has (+1/0) at 2.76 eV; (0/−1) at 3.32 eV; (−1/−2) at 5.29 eV; (−2/−3) at 5.66 eV.", "N₂ is taken as no richer than at 1000 K and 1 bar, and all else is at 0 K. With the Fermi level less than 0.39 eV below the conduction-band bottom its energy is below zero, so it would form until it had pushed the Fermi level back.", "The size correction reaches 2.4 eV in the first supercell, so the energy at a charge of −3 is less sure. An element's sites are numbered in the order in which the structure lists them. HSE06 often makes so wide a gap too narrow, by a few tenths of an eV or, in the widest, by over 2 eV, so levels may lie further from one edge or both than is given, and one just inside the true gap may be missed. The edges' error also passes into the formation energies of charged states, and of those with a shallow or localised carrier.", "Another form of this crystal is 3 meV per atom lower, so this one may be unstable to a distortion that this supercell can't hold."]}, "run_times": {"this_property": ["Our DFT code, r²SCAN single point (28 atoms, 36 k-points): 8 s on 4 vCPUs (AMD EPYC).", "Our DFT code, HSE06 single point with band energies (28 atoms, 24 k-points, bands at 1 k-point): 51 s on 16 vCPUs (AMD EPYC).", "Our DFT code, r²SCAN single point with band energies (28 atoms, 80 k-points, bands at 4 k-points): 10 s on 4 vCPUs (AMD EPYC).", "Our DFT code, r²SCAN DFPT Γ-point phonons, permittivity and Born charges with their ground state (28 atoms, 36 k-points, 36-point k-mesh for the density and further k-points of its own for the field's response): 52 s on 16 vCPUs (AMD EPYC).", "pydefect, finite-size charge corrections, 62 runs: 1 to 4 s each on 4 vCPUs, summing to 2.4 min.", "Its runs, timed or not, include those on the perfect crystal, and any on an element, but not those behind its hull of competing phases."]}}